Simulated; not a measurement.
{"formula": "Na3SbO3", "space_group": "I-43m", "property": "infrared spectrum", "method": {"name": "r²SCAN, from the harmonic vibrations at Γ and the Born charges", "program": "dft", "known_error": "In our tests of r²SCAN on 200 measured infrared and Raman lines of 41 crystals, half of the frequencies were within 1.6% and nine in ten within 7%, soft ones worst, but no intensity was compared with a measurement."}, "notes": ["By symmetry, the optical modes are 5A1 + 7E, seen in Raman spectra alone; 11T2, seen in both Raman and infrared spectra; and 2A2 + 9T1, seen in neither.", "Only a few kinds of bond are examined in naming a mode's motion, so it may also stretch others.", "The lines are at their harmonic, transverse frequencies. Stability away from Γ wasn't calculated. Intensities are areas, averaged over directions and for a mole of the formula as it's written. A relative one has the largest as 100, and is null where symmetry forbids the line. Only the main shares of the kinetic energy are given.", "The values leave out spin–orbit coupling.", "The remaining notes are on the crystal's structure and ground state.", "The gap in r²SCAN is typically 20 to 30% too narrow, by our tests."], "structure": {"cell": {"a": 9.465}, "sites": [["Na", "24g", 0.1216, 0.1216, 0.3972], ["Sb", "8c", 0.3547, 0.3547, 0.3547], ["O", "24g", 0.1304, 0.1304, 0.6486]], "relaxed_in": "r²SCAN", "starting_structure": "a calculated one from the Materials Project"}, "values": {"infrared_active_lines": 11, "strongest_line_cm-1": 579, "its_intensity_km_per_mol": 1169, "total_intensity_km_per_mol": 2528, "highest_polar_longitudinal_frequency_cm-1": 663, "lines": [{"frequency_cm-1": 87, "symmetry": "T1", "relative_intensity": null, "raman_active": false, "kinetic_energy": "Sb 79%, O 15%", "motion": "shifts SbO₃ groups"}, {"frequency_cm-1": 101, "symmetry": "T2", "relative_intensity": 0, "raman_active": true, "kinetic_energy": "Sb 73%", "motion": "shifts SbO₃ groups"}, {"frequency_cm-1": 102, "symmetry": "E", "relative_intensity": null, "raman_active": true, "kinetic_energy": "Sb 80%", "motion": "shifts SbO₃ groups"}, {"frequency_cm-1": 106, "symmetry": "A1", "relative_intensity": null, "raman_active": true, "kinetic_energy": "Sb 74%, O 17%", "motion": "shifts SbO₃ groups"}, {"frequency_cm-1": 148, "symmetry": "T1", "relative_intensity": null, "raman_active": false, "kinetic_energy": "Na 85%"}, {"frequency_cm-1": 150, "symmetry": "T2", "relative_intensity": 6, "raman_active": true, "kinetic_energy": "Na 69%, Sb 19%"}, {"frequency_cm-1": 162, "symmetry": "T1", "relative_intensity": null, "raman_active": false, "kinetic_energy": "Na 74%, O 25%"}, {"frequency_cm-1": 165, "symmetry": "A2", "relative_intensity": null, "raman_active": false, "kinetic_energy": "Na 84%, O 16%"}, {"frequency_cm-1": 170, "symmetry": "T2", "relative_intensity": 0, "raman_active": true, "kinetic_energy": "Na 83%"}, {"frequency_cm-1": 173, "symmetry": "E", "relative_intensity": null, "raman_active": true, "kinetic_energy": "Na 95%"}, {"frequency_cm-1": 190, "symmetry": "T2", "relative_intensity": 5, "raman_active": true, "kinetic_energy": "Na 91%"}, {"frequency_cm-1": 193, "symmetry": "T1", "relative_intensity": null, "raman_active": false, "kinetic_energy": "O 73%, Na 27%", "motion": "turns SbO₃ groups"}, {"frequency_cm-1": 197, "symmetry": "A1", "relative_intensity": null, "raman_active": true, "kinetic_energy": "Na 95%"}, {"frequency_cm-1": 209, "symmetry": "T1", "relative_intensity": null, "raman_active": false, "kinetic_energy": "Na 86%"}, {"frequency_cm-1": 213, "symmetry": "T2", "relative_intensity": 6, "raman_active": true, "kinetic_energy": "Na 82%"}, {"frequency_cm-1": 229, "symmetry": "A2", "relative_intensity": null, "raman_active": false, "kinetic_energy": "O 84%, Na 16%", "motion": "turns SbO₃ groups"}, {"frequency_cm-1": 232, "symmetry": "T1", "relative_intensity": null, "raman_active": false, "kinetic_energy": "Na 94%"}, {"frequency_cm-1": 236, "symmetry": "E", "relative_intensity": null, "raman_active": true, "kinetic_energy": "Na 73%, O 27%"}, {"frequency_cm-1": 252, "symmetry": "T2", "relative_intensity": 5, "raman_active": true, "kinetic_energy": "O 51%, Na 47%"}, {"frequency_cm-1": 259, "symmetry": "E", "relative_intensity": null, "raman_active": true, "kinetic_energy": "Na 83%"}, {"frequency_cm-1": 264, "symmetry": "T2", "relative_intensity": 26, "raman_active": true, "kinetic_energy": "Na 75%, O 23%"}, {"frequency_cm-1": 271, "symmetry": "A1", "relative_intensity": null, "raman_active": true, "kinetic_energy": "Na 96%"}, {"frequency_cm-1": 274, "symmetry": "T1", "relative_intensity": null, "raman_active": false, "kinetic_energy": "O 76%, Na 24%", "motion": "turns SbO₃ groups"}, {"frequency_cm-1": 280, "symmetry": "E", "relative_intensity": null, "raman_active": true, "kinetic_energy": "O 64%, Na 35%", "motion": "turns SbO₃ groups"}, {"frequency_cm-1": 332, "symmetry": "T2", "relative_intensity": 37, "raman_active": true, "kinetic_energy": "O 87%", "motion": "bends SbO₃ groups"}, {"frequency_cm-1": 347, "symmetry": "E", "relative_intensity": null, "raman_active": true, "kinetic_energy": "O 89%", "motion": "bends SbO₃ groups"}, {"frequency_cm-1": 356, "symmetry": "T1", "relative_intensity": null, "raman_active": false, "kinetic_energy": "O 95%", "motion": "bends SbO₃ groups"}, {"frequency_cm-1": 358, "symmetry": "A1", "relative_intensity": null, "raman_active": true, "kinetic_energy": "O 89%", "motion": "bends SbO₃ groups"}, {"frequency_cm-1": 368, "symmetry": "T2", "relative_intensity": 10, "raman_active": true, "kinetic_energy": "O 87%", "motion": "bends SbO₃ groups"}, {"frequency_cm-1": 579, "symmetry": "T2", "relative_intensity": 100, "raman_active": true, "kinetic_energy": "O 88%", "motion": "stretches Sb–O antisymmetrically"}, {"frequency_cm-1": 606, "symmetry": "T1", "relative_intensity": null, "raman_active": false, "kinetic_energy": "O 88%", "motion": "stretches Sb–O antisymmetrically"}, {"frequency_cm-1": 610, "symmetry": "E", "relative_intensity": null, "raman_active": true, "kinetic_energy": "O 89%", "motion": "stretches Sb–O antisymmetrically"}, {"frequency_cm-1": 632, "symmetry": "T2", "relative_intensity": 21, "raman_active": true, "kinetic_energy": "O 93%", "motion": "stretches Sb–O symmetrically"}, {"frequency_cm-1": 672, "symmetry": "A1", "relative_intensity": null, "raman_active": true, "kinetic_energy": "O 92%", "motion": "stretches Sb–O symmetrically"}]}, "ground_state": {"method": "r²SCAN", "program": "dft", "energy_above_hull_meV_per_atom": 0, "magnetic_order": "none"}, "notes_on_the_results": {"notes": ["The Born charges, as means over directions and each element's atoms, are 1.08 for Na, 2.02 for Sb and −1.75 for O. A line's dipole needn't follow from the mean Born charges, since their principal values run from −2.77 to −1.17 for O. A flat surface's strongest phonon polariton, at which the permittivity is −1, lies at 650 cm⁻¹, and most of its motion is that of lines of higher frequency than the one at 579 cm⁻¹."]}, "run_times": {"this_property": ["r²SCAN DFPT Γ-point phonons, permittivity and Born charges with their ground state (28 atoms, 3×3×3 k-mesh, further k-points of its own for the field's response): 50 s on 16 vCPUs (AMD EPYC)."]}}